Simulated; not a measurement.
{"formula": "TlCuOsO5", "space_group": "C2/c", "property": "Mössbauer parameters", "of": {"nucleus": "189Os"}, "method": {"name": "r²SCAN", "program": "dft", "known_error": "These runs use's own PAW data, which differ from the ground state's."}, "notes": ["The isomer shift is against a source of ¹⁸⁹Ir, from the density at the nucleus by a straight line that is fitted to the measured shifts of 5 sites. So few sites, none of them in an alloy, make the known error itself unsure, and three of them are complex ions, which we calculated in salts of our own choice. We haven't compared this nucleus's calculated couplings with measured ones.", "Spin–orbit coupling is left out, which can move the gradients at and beside Tl and Os. In our tests it moved some heavy elements' by next to nothing, and Bi's in Bi₂Se₃ by over half.", "The remaining notes are on the crystal's structure and ground state.", "r²SCAN+U can choose the wrong magnetic order, or give one to a crystal that really has none."], "caution": "Some of these results are doubtful; see the notes after them.", "values": {"sites": {"Os": {"isomer_shift_mm_per_s": -1.24, "quadrupole_coupling_mm_per_s": 19.28, "Vzz_1e21_V_per_m2": 27.1, "asymmetry": 0.33, "Vzz_axis": "towards a neighbouring O"}}}, "structure": {"cell": {"a": 7.293, "b": 9.449, "c": 7.353, "beta": 120.21}, "sites": [["Tl", "4e", 0, 0.3221, 0.25], ["Cu", "4e", 0, 0.6937, 0.25], ["Os", "4a", 0, 0, 0], ["O", "4e", 0, 0.0549, 0.25], ["O", "8f", 0.0813, 0.1895, 0.5924], ["O", "8f", 0.2191, 0.4544, 0.878]], "relaxed_in": "r²SCAN+U (U = 3 eV on Cu)", "starting_structure": "a calculated one from the Alexandria database"}, "ground_state": {"method": "r²SCAN+U", "program": "dft", "energy_above_hull_meV_per_atom": 73, "magnetic_order": "antiferromagnetic"}, "notes_on_the_results": {"notes": ["The parameters are for atoms at rest. Velocities are for the γ ray of 36.2 keV. They are calculated without the U, on the structure that r²SCAN+U gave. The coupling is eQVzz, for the ground level's tabulated quadrupole moment Q of +860 mb (Stone, IAEA, INDC(NDS)-0833, 2021).", "By Löwdin's projections in the DFT code, Os's d orbitals hold 5.57 electrons, and dxy + dx²−y² − (dxz + dyz)/2 − dz² is 0.00, with z along the axis of Vzz. These counts move charge from anions to cations, so they compare only between sites with like neighbours, and to about 0.03 electron. A positive imbalance makes Vzz more positive, but uneven p orbitals, which aren't counted, often outweigh it.", "By the DFT code in r²SCAN the crystal is a metal, with moments of up to 0.00 μB, so these values are of another state than the DFT code's in r²SCAN+U.", "The remaining notes are on the crystal's structure and ground state.", "The electrons with a U may settle in several states, and this is the lowest that a search found in this cell.", "The crystal comes out as a metal with its U, which suits insulators: a U favours moments, and an order of charges or orbitals that would open a gap can be missed."]}, "run_times": {"this_property": ["r²SCAN single point with electric field gradients (16 atoms, 1,089 k-points): 27 s on 16 vCPUs (Intel Xeon).", "r²SCAN single point with electric field gradients on a coarser k-mesh as a check (16 atoms, 504 k-points): 99 s on 4 vCPUs (Intel Xeon).", "r²SCAN single point (16 atoms, 45 k-points, spin-polarised): 4.9 min on 4 vCPUs (Intel Xeon).", "r²SCAN single point, 2 runs (16 atoms, 504 k-points): 33 s and 8.1 min (spin-polarised) on 16 vCPUs.", "r²SCAN single point, 2 runs (16 atoms, 504 k-points): 25 s and 4.1 min (spin-polarised) on 16 vCPUs (Intel Xeon).", "Together these used 4.1 vCPU-hours."]}}